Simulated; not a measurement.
{"formula": "K3PaTe8", "space_group": "I-42m", "property": "electric field gradients and quadrupole couplings", "method": {"name": "r²SCAN+rVV10", "program": "dft", "known_error": "In our tests on 74 crystals, 83 quadrupole couplings of various elements lay typically 10% from the measured ones, and within 25% four times in five, though small ones can be far off."}, "notes": ["The gradients are for atoms at rest. Vzz is the tensor's principal value of largest size. A coupling is the size of eQVzz/h, for the isotope's tabulated quadrupole moment Q (Stone, IAEA, INDC(NDS)-0833, 2021). A site's number counts its element's sites in the structure's order. The gradients are calculated with harder PAW data than usual, which can change the gradients at elements other than Pa by about a tenth.", "Spin–orbit coupling is left out, which can move the gradients at and beside Pa and Te. In our tests it moved some heavy elements' by next to nothing, and Bi's in Bi₂Se₃ by over half.", "The remaining notes are on the crystal's structure and ground state.", "Few compounds of Pa have been made, so a missing competing phase is likelier than usual.", "Without spin–orbit coupling, a narrow gap in r²SCAN+rVV10 of a compound of Sb, Te, Hg or Tl can be too wide as well as too narrow.", "With spin–orbit coupling a gap in r²SCAN+rVV10 is usually too narrow, so it needn't be nearer the real one than the gap without."], "values": {"sites": {"K1": {"Vzz_1e21_V_per_m2": 2.14, "asymmetry": 0.0, "isotope": "39K", "quadrupole_coupling_size_MHz": 3.12, "highest_NQR_line_MHz": 1.56}, "K2": {"Vzz_1e21_V_per_m2": 1.61, "asymmetry": 0.0, "isotope": "39K", "quadrupole_coupling_size_MHz": 2.34, "highest_NQR_line_MHz": 1.17}, "Pa": {"Vzz_1e21_V_per_m2": -10.3, "asymmetry": 0.0, "Vzz_axis": "along c"}, "Te1": {"Vzz_1e21_V_per_m2": 62.4, "asymmetry": 0.45}, "Te2": {"Vzz_1e21_V_per_m2": 86.5, "asymmetry": 0.2}}}, "structure": {"cell": {"a": 9.237, "c": 11.084}, "sites": [["K", "2a", 0, 0, 0], ["K", "4d", 0, 0.5, 0.25], ["Pa", "2b", 0, 0, 0.5], ["Te", "8i", 0.1443, 0.1443, 0.2826], ["Te", "8i", 0.2364, 0.2364, 0.5084]], "relaxed_in": "r²SCAN+rVV10", "starting_structure": "a calculated one from the Alexandria database"}, "ground_state": {"method": "r²SCAN+rVV10", "program": "dft", "energy_above_hull_meV_per_atom": 61, "magnetic_order": "none"}, "run_times": {"this_property": ["r²SCAN+rVV10 single point with electric field gradients (12 atoms, 5×5×5 k-mesh, 800 eV cutoff): 73 s on 16 vCPUs (Intel Xeon)."]}}